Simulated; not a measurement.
{"formula": "ScNi3Ge2", "space_group": "P6/mmm", "property": "plasma frequency and Fermi velocity", "method": {"name": "r²SCAN", "program": "The DFT code and BoltzTraP2 26.3.1", "known_error": "In our tests on 28 metals, its plasma frequencies missed the measured ones by 13% in the median and were mostly too high, most of all in the magnets Fe and FeSn, at 1.7 and 2.6 times the measured."}, "notes": ["BoltzTraP2 interpolated the bands from 210 irreducible k-points. The sums over the Fermi surface are at 300 K, without spin–orbit coupling. The plasma frequency is Drude's, unscreened. All electrons are taken to have one mean free path λ, which isn't calculated. Correlations that make electrons heavier are left out.", "These are the figures of the magnetic order that is given, and can change much with that order."], "caution": "The crystal's structure or ground state is in some doubt; see the notes after the results.", "values": {"plasma_frequency_eV": 4.3, "rms_fermi_velocity_1e5_m_per_s": 4.16, "resistivity_times_mean_free_path_1e-16_ohm_m2": 12.4, "lowest_plasma_frequency_eV": 3.22, "highest_plasma_frequency_eV": 5.9, "resistivity_times_mean_free_path_along_best_axis_1e-16_ohm_m2": 7.66, "resistivity_times_mean_free_path_along_worst_axis_1e-16_ohm_m2": 17.9, "spin_polarisation_of_current_percent": -7}, "structure": {"cell": {"a": 5.083, "c": 3.718}, "sites": [["Sc", "1a", 0, 0, 0], ["Ni", "3g", 0.5, 0, 0.5], ["Ge", "2c", "1/3", "2/3", 0]], "relaxed_in": "r²SCAN", "starting_structure": "a guess, made by putting other elements into a known structure and scaling its cell"}, "ground_state": {"method": "r²SCAN", "program": "dft", "energy_above_hull_meV_per_atom": 99, "magnetic_order": "ferromagnetic"}, "notes_on_the_results": {"notes": ["The plasma frequency is 3.22 eV in the ab plane and 5.90 along c, with a root mean square of 4.30.", "The resistivity times λ is 17.9 × 10⁻¹⁶ Ω m² in the ab plane and 7.66 along c, with a harmonic mean of 12.4.", "The mean plasma frequency is 2.93 eV for the majority spin and 3.15 eV for the minority spin, which add in squares. In these sums the two spins have 0.32 and 0.25 states per eV and atom, with root-mean-square velocities of 3.79 and 4.58 × 10⁵ m/s. With one relaxation time, the current's spin polarisation is 7%, in favour of the minority spin.", "The remaining notes are on the crystal's structure and ground state.", "Another structure of this formula, one from Alexandria in space group C2/m, lies 91 meV per atom below the crystal.", "DFT often gives a metal weak moments that the real one lacks, so this one's may not be real."]}, "run_times": {"this_property": ["r²SCAN single point with band energies (6 atoms, 1,300 k-points, bands at 84 k-points, spin-polarised): 43 s on 4 vCPUs (Intel Xeon).", "r²SCAN single point with band energies, 2 runs (6 atoms, 1,300 k-points, spin-polarised): 23 s (bands at 210 k-points) and 23 s (bands at 320 k-points) on 16 vCPUs (Intel Xeon).", "BoltzTraP2, band interpolation and Boltzmann transport, 2 runs (6 atoms, 9 bands): 9 s (84 irreducible k-points) and 9 s (210 irreducible k-points) on 4 vCPUs (AMD EPYC).", "Together these used 16 vCPU-minutes."]}}